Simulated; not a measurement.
{"formula": "CsBa2SnS4Cl", "space_group": "P2_1/c", "property": "relaxed structure and ground state", "method": {"name": "rVV10", "program": "VASP 6.6.1", "in_general": "The crystal is relaxed with density functional theory in VASP, a plane-wave PAW code, using rVV10, a nonlocal van der Waals functional, with spin. DFT starts from a learned potential's guess (PET-MAD or PET-OMat) where that lies near the starting structure, and from the starting structure too where the guess goes far. A few collinear magnetic orders are tried wherever a moment survives, and the relaxation keeps the starting symmetry unless such an order lowers it. All this is at 0 K, for perfectly ordered crystals, without zero-point energy, spin–orbit coupling or a Hubbard U. VASP gives the energies, forces and stresses, and our own optimiser moves the atoms and the cell, with the stress corrected for the finite cutoff."}, "values": {"volume_Å3_per_atom": 31.3, "density_g_per_cm3": 4.07, "formation_energy_eV_per_atom": -1.692, "band_gap_eV": 2.36, "least_direct_gap_eV": 2.36, "magnetic_order": "none"}, "structure": {"cell": {"a": 10.049, "b": 8.91, "c": 12.586, "beta": 90.71}, "sites": [["Cs", "4e", 0.0217, 0.0853, 0.327], ["Ba", "4e", 0.2469, 0.6042, 0.477], ["Ba", "4e", 0.4806, 0.0955, 0.3211], ["Sn", "4e", 0.2574, 0.1875, 0.5986], ["S", "4e", 0.0585, 0.1734, 0.0569], ["S", "4e", 0.2816, 0.1275, 0.7865], ["S", "4e", 0.2842, 0.5401, 0.9968], ["S", "4e", 0.4465, 0.1559, 0.0606], ["Cl", "4e", 0.2823, 0.6711, 0.7261]], "relaxed_in": "rVV10", "starting_structure": "a measured one from the Crystallography Open Database", "before_relaxation": {"space_group": "P2_1/c", "cell": {"a": 9.946, "b": 8.793, "c": 12.532, "beta": 90.75}, "sites": [["Cs", "4e", 0.0214, 0.0842, 0.3283], ["Ba", "4e", 0.2477, 0.602, 0.4766], ["Ba", "4e", 0.4796, 0.0921, 0.3224], ["Sn", "4e", 0.2576, 0.1886, 0.5996], ["S", "4e", 0.0596, 0.1749, 0.0592], ["S", "4e", 0.2813, 0.1278, 0.7847], ["S", "4e", 0.2826, 0.5386, 0.9997], ["S", "4e", 0.4465, 0.1598, 0.0626], ["Cl", "4e", 0.2836, 0.6718, 0.726]]}}, "measured": ["Measured at 153 K: a = 9.946 Å, b = 8.793 Å, c = 12.532 Å and β = 90.75° (Li et al., Journal of Solid State Chemistry, 2015; COD 1561913). The relaxed volume is 2.8% larger. In the measured cell, the relaxed fractional coordinates put every atom within 0.05 Å of its measured place."], "notes_on_the_results": {"notes": ["Relaxed CsBa₂SnS₄Cl: space group P2_1/c, 36 atoms in the primitive cell, 31.30 Å³ per atom, 4.07 g/cm³", "Neighbours: Cs has 7 S at 3.51 to 4.04 Å, 2 Cl at 3.71 and 3.80 Å and 1 Sn at 3.84 Å. Ba1 has 6 S at 3.15 to 3.28 Å and 2 Cl at 3.21 and 3.76 Å. Ba2 has 6 S at 3.20 to 3.76 Å, 2 Cl at 3.22 and 3.31 Å and 1 Sn at 3.77 Å [1 more S at 4.25 Å]. Sn has 4 S at 2.40 to 2.43 Å [SnS₄ tetrahedron, angles 105 to 115°]. S1 has 1 Sn at 2.40 Å, 2 Ba at 3.15 and 3.28 Å and 3 Cs (1 at 3.51, 1 at 3.62 and 1 at 4.04 Å). S2 and S3 have 1 Sn at 2.42 to 2.43 Å, 3 Ba at 3.19 to 3.40 Å and 2 Cs at 3.55 to 3.85 Å. S4 has 1 Sn at 2.41 Å and 4 Ba (3 at 3.16 to 3.34 and 1 at 3.76 Å). Cl has 4 Ba (3 at 3.21 to 3.31 and 1 at 3.76 Å) and 2 Cs at 3.71 and 3.80 Å.", "Formation energy: −1.692 eV per atom, from bcc Cs (space group Im-3m), bcc Ba (space group Im-3m), grey Sn (space group Fd-3m), orthorhombic S₈ (space group Fddd) and Cl₂ molecules.", "Magnetism: no moments survive from a start with parallel spins.", "Band gap (rVV10): 2.36 eV, direct, at Γ."]}, "run_times": {"this_calculation": ["The learned potential PET-MAD, first guess at the structure, which DFT may not use (36 atoms): 11 s on 4 vCPUs (Intel Xeon).", "VASP, rVV10 single point, 2 runs (36 atoms): 4.6 min (4 k-points, spin-polarised, light settings) and 8.3 min (24 k-points) on 32 vCPUs (AMD EPYC).", "The learned potential PET-OMat, finite-difference Hessian to precondition DFT's relaxation (36 atoms): 12 s on 4 vCPUs (Intel Xeon).", "VASP, rVV10 relaxation (36 atoms, 4 k-points, 4 steps): 17 min on 32 vCPUs (AMD EPYC).", "VASP, rVV10 single point with band energies (36 atoms, 12 k-points, bands at 67 k-points): 39 min on 32 vCPUs (AMD EPYC).", "Together these used 37 vCPU-hours."]}}